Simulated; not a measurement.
{"formula": "TbHo3S6", "space_group": "P2_1/m", "property": "point defect", "of": {"defect": "Ho on Tb's site"}, "method": {"name": "HSE06 supercell at one k-point, with the atoms held where r²SCAN left them after a search in PBEsol, and corrected for its size, with the 4f electrons of Ho held in the core, as many as Ho³⁺ has", "program": "VASP 6.6.1, with our DFT code for the band gap and the permittivities, and pydefect 0.10.1 for the correction", "known_error": "This sort of defect wasn't checked systematically, but donors' levels deeper than 0.1 eV were 0.3 eV from measured ones on average, and anion vacancies' 0.5 eV; any level at which the 4f shell of Ho gains or loses an electron is missing, and so is any charge that needs one."}, "notes": ["Charges from +2 to −2 were calculated, in a supercell of 60 atoms whose images lie 11.0 Å apart. There, at one mean-value k-point, away from Γ, VASP relaxed 16 defect structures with PBEsol, and then, with r²SCAN, the best at each charge that the defect held. A relaxation stops, often at its first step in the second functional, once it is predicted to gain under 4 meV more in the first or 8 meV in the second, and that gain is counted. One that runs out of steps may have up to 50 meV left. The size correction (after Kumagai and Oba) uses a static permittivity of 14.6 to 17.7 by axis.", "An electron that might trap itself beside it wasn't sought. This Ho has no valence electron left to give once the defect's charge is 0, so at +2 the further holes are on the host's atoms. Only the nearest neighbours are listed, so longer bonds may be left out.", "The remaining notes are on the crystal's structure and ground state.", "Tb and Ho are calculated as trivalent, with their 4f electrons held in the core, so those moments and levels are left out. Their PAW files are pslibrary's, regenerated with an added f projector that was set by agreement with VASP.", "The gap in r²SCAN is typically 20 to 30% too narrow, by our tests."], "caution": "Some of these results are doubtful; see the notes after them.", "values": {"host_band_gap_eV": 1.9, "stable_charges": null, "transition_levels": [{"charges": "+2/0", "above_valence_band_eV": null, "below_conduction_band_eV": null}]}, "structure": {"cell": {"a": 10.966, "b": 3.925, "c": 11.233, "beta": 108.77}, "sites": [["Tb", "2e", 0.0452, 0.25, 0.1913], ["Ho", "2e", 0.1611, 0.25, 0.5843], ["Ho", "2e", 0.4343, 0.25, 0.3317], ["Ho", "2e", 0.682, 0.25, 0.0032], ["S", "2e", 0.1122, 0.25, 0.9626], ["S", "2e", 0.3973, 0.25, 0.5623], ["S", "2e", 0.4774, 0.25, 0.1127], ["S", "2e", 0.7433, 0.25, 0.7757], ["S", "2e", 0.8077, 0.25, 0.2509], ["S", "2e", 0.9184, 0.25, 0.5975]], "relaxed_in": "r²SCAN", "starting_structure": "a calculated one from the Alexandria database"}, "ground_state": {"method": "r²SCAN", "program": "our DFT code", "energy_above_hull_meV_per_atom": 3, "magnetic_order_without_4f_moments": "none"}, "notes_on_the_results": {"notes": ["VASP then ran HSE06 on two of the defect's structures and on the perfect cell, with the atoms held. Those are the states that were stable in r²SCAN or might become so, and the hybrid hasn't tested any other charge. The valence-band top is the perfect cell's highest level, moved by r²SCAN's step from its k-point to the true top, and the gap of 1.9 eV is HSE06's by our DFT code. The 4f electrons of Tb and Ho are held in the core, so any band edge, level or trapping that they would bring is left out.", "As the Fermi level rises through the gap, the defect's charge seems to go from +2 to 0. (+2/0) isn't settled: at a charge of +1, its electron might trap itself in so polar a crystal, and no distortion that would trap it was calculated. Whatever that state's energy, the charges +2 and 0 cross 0.02 eV above the valence-band top and 1.87 eV below the conduction-band bottom. The charge of 0 may not be stable at all, since the state at a charge of +1 may lie lower. No negative state was found to be stable in the gap.", "Counting from the valence-band top, the study from r²SCAN's energies, in the same gap, has no level in the gap.", "At a charge of 0, it has 8 S at 2.78 to 3.02 Å, where Tb had 8 S at 2.81 to 3.00 Å. At a charge of +2, it has 8 S at 2.74 to 3.24 Å, where Tb had 8 S at 2.81 to 3.00 Å, and one S atom has moved 0.9 Å off its site, and two S have formed a bond of 2.11 Å."]}, "run_times": {"this_property": ["Our DFT code, r²SCAN single point (20 atoms, 24 k-points): 16 s on 4 vCPUs (Intel Xeon).", "Our DFT code, HSE06 single point (20 atoms, 48 k-points): 2.0 min on 32 vCPUs (Intel Xeon).", "Our DFT code, r²SCAN single point with band energies (20 atoms, 48 k-points, bands at 4 k-points): 31 s on 4 vCPUs (Intel Xeon).", "Our DFT code, r²SCAN DFPT Γ-point phonons, permittivity and Born charges with their ground state (20 atoms, 48 k-points, 336-point k-mesh for the field's response in a reduced basis): 26 min on 16 vCPUs (Intel Xeon).", "pydefect, finite-size charge corrections, 21 runs: 1 to 5 s each on 4 vCPUs (AMD EPYC), summing to 48 s.", "Its runs, timed or not, include those on the perfect crystal, and the semilocal search for the defect's structures."]}}